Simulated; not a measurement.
{"formula": "NaTl2IrCl6", "space_group": "Fm-3m", "property": "effective masses", "method": {"name": "r²SCAN+rVV10 without spin–orbit coupling or phonons, as the bare bands' conductivity masses, averaged over each edge's carriers at 300 K", "program": "The DFT code and BoltzTraP2 26.3.1"}, "notes": ["The distance to the next band is the least at one k-point, among the states within 0.1 eV of the edge.", "Spin–orbit coupling on its heavy atoms can change the masses markedly.", "Coordinates of k are in the reciprocal axes of the conventional cell.", "The remaining notes are on the crystal's structure and ground state.", "In our tests on compounds of Rh, Ir, Pd, Pt or Au with oxygen or a halogen, the gap in r²SCAN+rVV10 was typically 30 to 50% narrower than HSE06's, which may itself be too wide.", "With spin–orbit coupling a gap in r²SCAN+rVV10 is usually too narrow, so it needn't be nearer the real one than the gap without."], "caution": "Some of these results are doubtful; see the notes after them.", "values": {"electron_mass_mₑ": 0.7, "electron_density_of_states_mass_mₑ": 1.4, "effective_density_of_conduction_states_at_300_K_per_cm3": 4.2e+19, "conduction_bottom_at": "X", "distance_to_the_next_conduction_band_eV": 0.84, "hole_mass_mₑ": 3.4, "hole_density_of_states_mass_mₑ": 15, "effective_density_of_valence_states_at_300_K_per_cm3": 1.4e+21, "valence_top_at": "near k = (1, 0.22, 0.22)", "distance_to_the_next_valence_band_eV": 0.0}, "structure": {"cell": {"a": 9.962}, "sites": [["Na", "4a", 0, 0, 0], ["Tl", "8c", 0.25, 0.25, 0.25], ["Ir", "4b", 0.5, 0.5, 0.5], ["Cl", "24e", 0.2653, 0, 0]], "relaxed_in": "r²SCAN+rVV10", "starting_structure": "a calculated one from the Alexandria database"}, "ground_state": {"method": "r²SCAN+rVV10", "program": "dft", "energy_above_hull_meV_per_atom": 22, "magnetic_order": "none"}, "notes_on_the_results": {"notes": ["The valence band comes within 0.02 eV of its top at X too.", "HSE06 puts the valence top near k = (1, 0.32, 0.09), so the holes' masses may differ from these."], "on_the_method": {"known_error": "We have no test on bands as narrow as its holes', whose masses depend strongly on the functional, and whose real carriers often hop as small polarons."}}, "run_times": {"this_property": ["r²SCAN+rVV10 single point with band energies, 2 runs (10 atoms, 4×4×4 k-mesh): 7 s (bands at 1 k-point) and 9 s (bands at 16 k-points) on 4 vCPUs (Intel Xeon).", "r²SCAN+rVV10 single point with band energies, 4 runs (10 atoms, 4×4×4 k-mesh): from 7 s (bands at 181 k-points) to 18 s (bands at 320 k-points) on 16 vCPUs (Intel Xeon), summing to 48 s.", "BoltzTraP2, band interpolation and Boltzmann transport (10 atoms, 4 bands, 249 irreducible k-points): 5 s on 4 vCPUs (AMD EPYC).", "Together these used 14 vCPU-minutes."]}}